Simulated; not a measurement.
{"material": "ZrO2 with Sm on 12.5% of the cation sites and compensating vacancies on 3.12% of the O sites, stress-free", "wanted": "its permittivity, stiffness and piezoelectric constants", "series": ["ZrO2 with 4 X on cation sites and 2 anion vacancies, in a cell of 32 formula units, stress-free: the element X changes", "Fluorite oxides with 4 Sm on cation sites and 2 anion vacancies, in a cell of 32 formula units, stress-free: the host changes", "ZrO2 with 2n Sm on cation sites and n anion vacancies, in a cell of 32 formula units, stress-free: the number n changes"], "method": "Plane-wave PAW DFT in our DFT code, at 0 K, in a neutral periodic cell of 32 formula units, Zr28Sm4O62, with a smooth cutoff centred at 570 eV (510 in HSE06). Structures were searched with the learned potential PET-MAD, and relaxed on the forces of r²SCAN+rVV10. The cations are in one fixed quasi-random arrangement. Vacancies and guest anions are on the lowest sites that a search of each stress-free phase found. The search for the tetragonal phase leans against forms in which Hf and Zr lose their eighth bond, so such a form can lie lower. The cell's edges are relaxed and its angles held, but for the monoclinic one. The 4f shell of Sm is held in the core. Values in r²SCAN, PBEsol, LDA and HSE06 are each relaxed again in that functional, on its own lattice. Gaps are between the last filled and the first empty level on four k-points that include Γ, after a search for lower electronic states. Optical permittivities and Born charges are by perturbation theory, on k-points that our DFT code refines. The ions' harmonic response, the stiffness and the Berry phases are by finite differences on the k-point (¼, ¼, ¼), and in HSE06 on those four points.", "definitions": "Permittivities are relative and at fixed strain, stiffnesses are at fixed field, and piezoelectric constants are the proper ones. All are those of one domain, with no part from moving walls, hopping defects or a change of phase. Axes 1, 2 and 3 are x, y and z, which lie along or near each cell's a, b and c. In the polar phase a is the long axis, and c points along the polarisation as counted from the fluorite structure. The tetragonal phase has a cell like the fluorite's, and its fourfold axis is that of its largest shift, which is usually a. d33f is along c, with the plane across it clamped. A mean is a third of the trace. The effective polar frequency is that at which one vibration with all the Born charges' strength would give the ions' part of the permittivity. The shifts are means along axis 3, for a field or a strain along it, and linearity is tested only there. Coordinations are Hoppe's effective ones.", "known_errors": ["Mean errors of r²SCAN+rVV10 against measurements at room temperature, with marks that were set beforehand: monoclinic and polar fluorites' static permittivity, 17% on 4 values (mark 25%); bulk yttria-stabilised zirconia's static permittivity, 21% on 4 values (mark 20%) and 44% on 1 change with doping, which misses; doped tetragonal and cubic films' static permittivity, 41% on 6 values (mark 25%), which misses; yttria-stabilised zirconia's optical permittivity, 9% on 1 value (mark 10%).", "For HfO2 and its alloys alone, the sizes were off by these amounts: static permittivity −31 to +145% (8 values).", "For ZrO2 and its alloys alone, the sizes were off by these amounts: static permittivity −11 to +27% (6 values); optical permittivity +9% (1 value).", "Laboratories differ by up to about half on these permittivities. Stiffnesses, piezoelectric constants, strained films and uncompensated vacancies weren't checked against measurements.", "Against denser k-meshes, in one or two doped cells, the semilocal permittivities, stiffnesses and e33 moved by 0.2% at most, and the shears' e by under 2%, but the one k-point splits tetragonal HfO2's two equal principal values by up to 6%.", "In 16 polar cells VASP, along our DFT code's patterns of shifts, differed on average by 2.9% in the ions' part of ε33, 3.7% in e33 and 0.6% in C33.", "In 3 doped hafnias, the standard deviation between two or three quasi-random arrangements was 0 to 2% in the monoclinic phase's mean static permittivity, 1 to 5% in the polar one's, 18 to 39% in the tetragonal one's and 7 to 43% in e33.", "In 5 doped zirconias, the standard deviation between two or three quasi-random arrangements was 0 to 1% in the monoclinic phase's mean static permittivity, 1 to 10% in the polar one's, 2 to 7% in the tetragonal one's and 3 to 32% in e33."], "doubts": ["Some of these results are doubtful; see the notes after them."], "phases": {"polar orthorhombic (Pca2₁)": {"mean_static_permittivity": {"r²SCAN+rVV10": 27.7, "r²SCAN": 27.7, "PBEsol": 28.7, "HSE06": 26.4}, "static_permittivity_11_22_33": {"r²SCAN+rVV10": [21.0, 26.9, 35.2], "r²SCAN": [21.6, 27.7, 33.9], "PBEsol": [22.1, 28.6, 35.2], "HSE06": [20.8, 26.5, 31.8]}, "mean_optical_permittivity": {"r²SCAN+rVV10": 4.89, "r²SCAN": 4.86, "PBEsol": 5.32, "HSE06": 4.53}, "e33_C_per_m2": {"r²SCAN+rVV10": -1.02, "r²SCAN": -0.85, "PBEsol": -0.99, "HSE06": -0.78}, "e31_C_per_m2": {"r²SCAN+rVV10": 0.07, "r²SCAN": -0.47, "PBEsol": 0.05, "HSE06": -0.69}, "e32_C_per_m2": {"r²SCAN+rVV10": -1.06, "r²SCAN": -1.04, "PBEsol": -0.94, "HSE06": -0.97}, "e15_C_per_m2": {"r²SCAN+rVV10": 0.04, "r²SCAN": -0.02, "PBEsol": 0.04, "HSE06": -0.06}, "e24_C_per_m2": {"r²SCAN+rVV10": 0.86, "r²SCAN": 0.83, "PBEsol": 0.9, "HSE06": 0.74}, "d33_pm_per_V": {"r²SCAN+rVV10": -2.4, "r²SCAN": -1.4, "PBEsol": -2.5, "HSE06": -1.1}, "d31_pm_per_V": {"r²SCAN+rVV10": 2.4, "r²SCAN": 0.0, "PBEsol": 2.3, "HSE06": -1.1}, "d32_pm_per_V": {"r²SCAN+rVV10": -3.0, "r²SCAN": -2.4, "PBEsol": -2.7, "HSE06": -2.0}, "d15_pm_per_V": {"r²SCAN+rVV10": 0.7, "r²SCAN": -0.4, "PBEsol": 0.7, "HSE06": -0.9}, "d24_pm_per_V": {"r²SCAN+rVV10": 12.8, "r²SCAN": 12.4, "PBEsol": 14.1, "HSE06": 10.6}, "d33f_pm_per_V": {"r²SCAN+rVV10": -2.71, "r²SCAN": -2.29, "PBEsol": -2.72, "HSE06": -2.03}, "C11_C22_C33_GPa": {"r²SCAN+rVV10": [324, 358, 373], "r²SCAN": [313, 353, 369], "PBEsol": [315, 345, 361], "HSE06": [311, 363, 378]}, "C23_C13_C12_GPa": {"r²SCAN+rVV10": [137, 121, 139], "r²SCAN": [133, 111, 130], "PBEsol": [134, 120, 136], "HSE06": [133, 105, 126]}, "C44_C55_C66_GPa": {"r²SCAN+rVV10": [68, 64, 95], "r²SCAN": [68, 61, 92], "PBEsol": [64, 62, 91], "HSE06": [71, 60, 93]}, "Hill_bulk_and_shear_moduli_GPa": {"r²SCAN+rVV10": [205, 87], "r²SCAN": [197, 85], "PBEsol": [199, 83], "HSE06": [197, 87]}, "gap_eV": {"r²SCAN+rVV10": 3.95, "r²SCAN": 4.01, "PBEsol": 3.53, "HSE06": 5.14}, "lattice_constants_A": {"r²SCAN+rVV10": [5.299, 5.117, 5.177], "r²SCAN": [5.316, 5.128, 5.189], "PBEsol": [5.284, 5.104, 5.163], "HSE06": [5.301, 5.114, 5.174]}, "no_value": {"LDA": "It relaxed to a structure nearer to the tetragonal phase. It ended 0.22 Å rms from the pure tetragonal phase, with 0 atoms over 0.7 Å from its sites, and 14% of the way to the polar phase."}, "what_explains_them_in_r²SCAN+rVV10": {"volume_per_cation_site_A3": 35.1, "density_g_per_cm3": 6.133, "by_element": {"Sm": {"coordination": 7.0, "bond_A": 2.355, "bader_charge_e": 2.21, "mean_born_charge_e": 4.1, "shift_against_O_pm_per_MV_per_cm": 1.89, "shift_against_O_pm_per_percent_of_strain": -1.34}, "Zr": {"coordination": 6.5, "bond_A": 2.138, "bader_charge_e": 2.68, "mean_born_charge_e": 5.3, "shift_against_O_pm_per_MV_per_cm": 1.41, "shift_against_O_pm_per_percent_of_strain": -0.8}, "O": {"coordination": 3.3, "bond_A": 2.151, "bader_charge_e": -1.35, "mean_born_charge_e": -2.66}}, "largest_shear_stress_that_the_held_shape_leaves_GPa": 0.8, "anions'_mean_polar_shift_A": 0.234, "vacancies'_and_guest_anions'_sites": [{"what": "anion vacancy", "bonded_sites": ["Zr", "Zr", "Zr"], "nearest_dopant_A": 3.5, "nearest_vacancy_A": 7.0}, {"what": "anion vacancy", "bonded_sites": ["Zr", "Zr", "Zr"], "nearest_dopant_A": 4.4, "nearest_vacancy_A": 7.0}], "effective_polar_frequency_per_cm": 274, "ions'_part_of_the_permittivity_33": {"linear": 30.3, "between fields of ±1 MV/cm": 31.0}, "with_the_ions_clamped": {"e33_C_per_m2": 0.53, "C33_GPa": 411}, "ions'_part_of_e33_C_per_m2": {"linear": -1.55, "between strains of ±0.5%": -1.57}}}, "tetragonal (P4₂/nmc)": {"mean_static_permittivity": {"r²SCAN+rVV10": 46.8, "r²SCAN": 39.2, "PBEsol": 38.0, "LDA": 36.9, "HSE06": 51.3}, "static_permittivity's_principal_values": {"r²SCAN+rVV10": [29.2, 35.4, 75.8], "r²SCAN": [30.1, 36.1, 51.4], "PBEsol": [31.5, 35.7, 46.8], "LDA": [27.8, 38.1, 44.9], "HSE06": [30.2, 33.7, 90.1]}, "mean_optical_permittivity": {"r²SCAN+rVV10": 4.98, "r²SCAN": 4.95, "PBEsol": 5.42, "LDA": 5.43, "HSE06": 4.61}, "gap_eV": {"r²SCAN+rVV10": 4.41, "r²SCAN": 4.37, "PBEsol": 3.89, "LDA": 3.92, "HSE06": 5.55}, "lattice_constants_A": {"r²SCAN+rVV10": [5.149, 5.148, 5.177], "r²SCAN": [5.163, 5.162, 5.193], "PBEsol": [5.134, 5.133, 5.159], "LDA": [5.091, 5.086, 5.108], "HSE06": [5.147, 5.146, 5.174]}, "share_of_Hf_and_Zr_with_eight_bonds_of_those_that_vacancies_allow": {"r²SCAN+rVV10": 0.86, "r²SCAN": 0.71, "PBEsol": 0.76, "LDA": 0.9, "HSE06": 0.67}, "no_value": {"r²SCAN+rVV10": "It's unstable against some strain, so nothing that rests on its stiffness is given."}, "what_explains_them_in_r²SCAN+rVV10": {"volume_per_cation_site_A3": 34.31, "density_g_per_cm3": 6.274, "by_element": {"Sm": {"coordination": 7.8, "bond_A": 2.381, "bader_charge_e": 2.22, "mean_born_charge_e": 4.1, "shift_against_O_pm_per_MV_per_cm": 0.94}, "Zr": {"coordination": 6.7, "bond_A": 2.152, "bader_charge_e": 2.69, "mean_born_charge_e": 5.39, "shift_against_O_pm_per_MV_per_cm": 1.05}, "O": {"coordination": 3.4, "bond_A": 2.172, "bader_charge_e": -1.36, "mean_born_charge_e": -2.7}}, "largest_shear_stress_that_the_held_shape_leaves_GPa": 0.5, "anions'_mean_tetragonal_shift_along_a_b_c_A": [0.08, 0.1, 0.16], "vacancies'_and_guest_anions'_sites": [{"what": "anion vacancy", "bonded_sites": ["Zr", "Zr", "Zr", "Zr"], "nearest_dopant_A": 4.2, "nearest_vacancy_A": 6.3}, {"what": "anion vacancy", "bonded_sites": ["Zr", "Zr", "Zr", "Zr"], "nearest_dopant_A": 4.2, "nearest_vacancy_A": 6.3}], "effective_polar_frequency_per_cm": 205, "ions'_part_of_the_permittivity_33": {"linear": 25.5, "between fields of ±1 MV/cm": 26.0}}}, "monoclinic (P2₁/c)": {"mean_static_permittivity": {"r²SCAN+rVV10": 19.8, "r²SCAN": 20.4, "PBEsol": 20.7, "LDA": 19.4, "HSE06": 19.6}, "static_permittivity's_principal_values": {"r²SCAN+rVV10": [16.9, 20.5, 22.1], "r²SCAN": [17.4, 21.0, 22.6], "PBEsol": [17.7, 21.3, 23.1], "LDA": [16.6, 19.9, 21.6], "HSE06": [17.0, 20.1, 21.7]}, "mean_optical_permittivity": {"r²SCAN+rVV10": 4.76, "r²SCAN": 4.72, "PBEsol": 5.15, "LDA": 5.15, "HSE06": 4.4}, "Hill_bulk_and_shear_moduli_GPa": {"r²SCAN+rVV10": [175, 82]}, "gap_eV": {"r²SCAN+rVV10": 4.01, "r²SCAN": 4.05, "PBEsol": 3.55, "LDA": 3.52, "HSE06": 5.17}, "lattice_constants_A": {"r²SCAN+rVV10": [5.338, 5.189, 5.257], "r²SCAN": [5.366, 5.209, 5.261], "PBEsol": [5.333, 5.186, 5.242], "LDA": [5.281, 5.145, 5.207], "HSE06": [5.358, 5.205, 5.239]}, "what_explains_them_in_r²SCAN+rVV10": {"angles_deg": [90.0, 90.0, 98.6], "volume_per_cation_site_A3": 36.0, "density_g_per_cm3": 5.979, "by_element": {"Sm": {"coordination": 6.7, "bond_A": 2.335, "bader_charge_e": 2.2, "mean_born_charge_e": 4.07, "shift_against_O_pm_per_MV_per_cm": 0.6}, "Zr": {"coordination": 6.5, "bond_A": 2.137, "bader_charge_e": 2.67, "mean_born_charge_e": 5.24, "shift_against_O_pm_per_MV_per_cm": 0.61}, "O": {"coordination": 3.3, "bond_A": 2.152, "bader_charge_e": -1.35, "mean_born_charge_e": -2.63}}, "largest_shear_stress_that_the_held_shape_leaves_GPa": 0.4, "vacancies'_and_guest_anions'_sites": [{"what": "anion vacancy", "bonded_sites": ["Sm", "Zr", "Zr"], "nearest_dopant_A": 2.1, "nearest_vacancy_A": 5.5}, {"what": "anion vacancy", "bonded_sites": ["Zr", "Zr", "Zr"], "nearest_dopant_A": 3.6, "nearest_vacancy_A": 5.5}], "effective_polar_frequency_per_cm": 332, "ions'_part_of_the_permittivity_33": {"linear": 15.7, "between fields of ±1 MV/cm": 15.7}}}}, "changes": {"from": "ZrO2, stress-free", "the polar phase's mean static permittivity": {"r²SCAN+rVV10": 2.7, "r²SCAN": 1.9, "PBEsol": 2.3, "HSE06": 1.6, "methods_agree_on_the_sign": "yes"}, "the polar phase's e33, in C/m²": {"r²SCAN+rVV10": 0.64, "r²SCAN": 0.63, "PBEsol": 0.57, "HSE06": 0.63, "methods_agree_on_the_sign": "yes"}, "the polar phase's d33 with its plane clamped, in pm/V": {"r²SCAN+rVV10": 1.72, "r²SCAN": 1.61, "PBEsol": 1.57, "HSE06": 1.53, "methods_agree_on_the_sign": "yes"}, "the tetragonal phase's mean static permittivity": {"r²SCAN+rVV10": -1.9, "r²SCAN": -17.6, "PBEsol": -13.5, "LDA": -3.3, "HSE06": -1.0, "methods_agree_on_the_sign": "yes"}, "the monoclinic phase's mean static permittivity": {"r²SCAN+rVV10": 0.0, "r²SCAN": 0.3, "PBEsol": 0.1, "LDA": -0.1, "HSE06": 0.4, "methods_agree_on_the_sign": "too close to tell"}}, "r²SCAN+rVV10_structure_of_the_polar_phase": {"cell_A": [[10.599, 0.0, 0.0], [0.0, 10.234, 0.0], [0.0, 0.0, 10.354]], "fractional_positions": {"Sm": "0.9942 0.9967 0.9911; 0.7598 0.4920 0.7397; 0.4979 0.4904 0.4947; 0.5085 0.2504 0.2442", "Zr": "0.9810 0.9953 0.5011; 0.9957 0.7647 0.7430; 0.0126 0.7600 0.2475; 0.9856 0.4959 0.0015; 0.9901 0.4949 0.4936; 0.0163 0.2609 0.7479; 0.0170 0.2622 0.2494; 0.7606 0.9969 0.7492; 0.7674 0.9921 0.2493; 0.7337 0.7633 0.0040; 0.7305 0.7608 0.4982; 0.7664 0.4935 0.2458; 0.7385 0.2635 0.9991; 0.7566 0.2556 0.4792; 0.4852 0.9949 0.0037; 0.4694 0.9652 0.4979; 0.5171 0.7603 0.7621; 0.5144 0.7536 0.2486; 0.4827 0.4975 0.0030; 0.5124 0.2575 0.7680; 0.2649 0.9883 0.7531; 0.2630 0.9929 0.2590; 0.2442 0.7661 0.0174; 0.2256 0.7522 0.5084; 0.2750 0.4723 0.7400; 0.2625 0.4941 0.2541; 0.2343 0.2639 0.0083; 0.2368 0.2521 0.4987", "O": "0.8561 0.8562 0.8677; 0.8740 0.8577 0.6196; 0.8622 0.8615 0.3742; 0.8815 0.8544 0.1279; 0.9481 0.5973 0.8268; 0.8262 0.5967 0.5523; 0.9336 0.5952 0.3156; 0.8212 0.5965 0.0687; 0.8760 0.3500 0.8752; 0.8981 0.3561 0.6127; 0.8752 0.3647 0.3671; 0.8859 0.3626 0.1238; 0.9291 0.0921 0.8000; 0.8096 0.0898 0.5723; 0.9247 0.1054 0.3360; 0.8179 0.1053 0.0871; 0.6130 0.8996 0.8790; 0.6200 0.9092 0.6269; 0.6069 0.8796 0.3784; 0.6337 0.8983 0.1287; 0.6673 0.6625 0.8428; 0.5865 0.6600 0.6019; 0.6769 0.6526 0.3295; 0.5680 0.6620 0.0777; 0.6057 0.3949 0.8735; 0.6311 0.3285 0.6147; 0.6392 0.3873 0.3651; 0.6385 0.4016 0.1137; 0.6811 0.1600 0.8198; 0.6719 0.1330 0.3471; 0.5734 0.1600 0.0514; 0.3648 0.8632 0.8844; 0.3733 0.8468 0.6323; 0.3585 0.8455 0.3823; 0.3861 0.8635 0.1331; 0.4039 0.6041 0.8335; 0.3139 0.5938 0.5836; 0.4270 0.5928 0.3110; 0.3185 0.6008 0.0787; 0.3685 0.3534 0.8770; 0.3828 0.3467 0.6344; 0.3546 0.3578 0.3764; 0.3761 0.3715 0.1181; 0.4284 0.0898 0.8272; 0.3345 0.0934 0.5876; 0.4183 0.0799 0.3471; 0.3272 0.1042 0.0924; 0.1270 0.8455 0.8659; 0.1265 0.8963 0.6250; 0.1089 0.8924 0.3768; 0.1430 0.8913 0.1314; 0.0712 0.6514 0.5924; 0.1746 0.6536 0.3365; 0.0746 0.6605 0.0721; 0.1254 0.3996 0.8714; 0.1400 0.3865 0.6205; 0.1158 0.3905 0.3737; 0.1331 0.4027 0.1249; 0.1730 0.1419 0.8412; 0.0739 0.1533 0.5763; 0.1764 0.1536 0.3314; 0.0789 0.1703 0.0863"}}, "notes_on_the_results": {"doubts": ["Of two searches for the stress-free polar phase, before any neutral vacancy was added, the less distorted cell was kept, which lay 19% of the way to another phase or variant. The other, at 44%, was 23 meV per formula unit lower in r²SCAN+rVV10.", "In r²SCAN, PBEsol and HSE06 the tetragonal cell has distorted with the cell's own period, and only 67 to 76% of the Hf and Zr that could have eight bonds keep them. That can halve its permittivity.", "In r²SCAN+rVV10 the tetragonal cell would deform if it were wholly free, so its permittivity is only that of a held cell. The other methods weren't tested for that."]}, "run_times": ["one phase's search with PET-MAD, and its r²SCAN+rVV10 relaxations in our DFT code, 6 runs (94 atoms): 1,090 to 4,715 s each on 8 vCPUs (AMD EPYC).", "r²SCAN+rVV10 relaxations and responses to fields and strains, for 3 phases, in our DFT code (94 atoms): 3,000 s on 16 vCPUs (AMD EPYC).", "the phases relaxed again in r²SCAN, in our DFT code, with steps from PET-MAD (94 atoms): 271 s on 8 vCPUs (AMD EPYC).", "r²SCAN relaxations and responses to fields and strains, for 3 phases, in our DFT code (94 atoms): 1,708 s on 16 vCPUs (AMD EPYC).", "the phases relaxed again in PBEsol, in our DFT code, with steps from PET-MAD (94 atoms): 212 s on 8 vCPUs (AMD EPYC).", "PBEsol relaxations and responses to fields and strains, for 3 phases, in our DFT code (94 atoms): 1,188 s on 16 vCPUs (AMD EPYC).", "the phases relaxed again in LDA, in our DFT code, with steps from PET-MAD (94 atoms): 291 s on 8 vCPUs (AMD EPYC).", "LDA relaxations and responses to fields and strains, for 2 phases, in our DFT code (94 atoms): 527 s on 16 vCPUs (AMD EPYC).", "HSE06 relaxations and responses to fields and strains, for 3 phases, in our DFT code (94 atoms): 423 s on one H200."]}